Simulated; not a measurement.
{"formula": "Ag5As", "space_group": "Amm2", "property": "electric field gradients and quadrupole couplings", "method": {"name": "r²SCAN", "program": "dft", "known_error": "In our tests on 74 crystals, 83 quadrupole couplings of various elements lay typically 10% from the measured ones, and within 25% four times in five, though small ones can be far off."}, "notes": ["The gradients are for atoms at rest. Vzz is the tensor's principal value of largest size. A coupling is the size of eQVzz/h, for the isotope's tabulated quadrupole moment Q (Stone, IAEA, INDC(NDS)-0833, 2021). A site's number counts its element's sites in the structure's order."], "caution": "Some of these results are doubtful; see the notes after them.", "values": {"sites": {"Ag1": {"Vzz_1e21_V_per_m2": 0.73, "asymmetry": 0.54}, "Ag2": {"Vzz_1e21_V_per_m2": 0.74, "asymmetry": 0.34}, "Ag3": {"Vzz_1e21_V_per_m2": 2.06, "asymmetry": 0.49}, "Ag4": {"Vzz_1e21_V_per_m2": 0.53, "asymmetry": 0.82}, "Ag5": {"Vzz_1e21_V_per_m2": 0.49, "asymmetry": 0.64}, "As": {"Vzz_1e21_V_per_m2": 6.58, "asymmetry": 0.01, "Vzz_axis": "along b (towards a neighbouring As)", "isotope": "75As", "quadrupole_coupling_size_MHz": 49.5, "highest_NQR_line_MHz": 24.7}}}, "structure": {"cell": {"a": 4.764, "b": 2.914, "c": 15.28}, "sites": [["Ag", "2a", 0, 0, 0], ["Ag", "2a", 0, 0, 0.3337], ["Ag", "2a", 0, 0, 0.6648], ["Ag", "2b", 0.5, 0, 0.1067], ["Ag", "2b", 0.5, 0, 0.4429], ["As", "2b", 0.5, 0, 0.7729]], "relaxed_in": "r²SCAN", "starting_structure": "a calculated one from the Alexandria database"}, "ground_state": {"method": "r²SCAN", "program": "dft", "energy_above_hull_meV_per_atom": 86, "magnetic_order": "none"}, "notes_on_the_results": {"notes": ["By Löwdin's projections, As's p orbital along the axis of Vzz holds 1.09 electrons, and the two across it 1.34 each on average. These counts move charge from anions to cations, so they compare only between sites with like neighbours, and to about 0.03 electron. In our tests such counts followed large changes of a gradient, but not always those of about 10%.", "At Ag1, Ag2, Ag3, Ag4 and Ag5, a coarser mesh of k-points may change the gradient by up to a quarter, or by 0.04 × 10²¹ V/m² where it is small.", "Where the asymmetry is near 1, Vzz's sign and axis say little."]}, "run_times": {"this_property": ["r²SCAN single point with electric field gradients (6 atoms, 3,840 k-points): 29 s on 16 vCPUs (AMD EPYC).", "r²SCAN single point with electric field gradients (6 atoms, 1,800 k-points): 59 s on 4 vCPUs (AMD EPYC).", "r²SCAN single point (6 atoms, 972 k-points): 50 s on 4 vCPUs (AMD EPYC).", "Together these used 15 vCPU-minutes."]}}